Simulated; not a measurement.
{"formula": "Y3SbSe2", "space_group": "Immm", "property": "Bader charges", "method": {"name": "r²SCAN+rVV10, with Bader's analysis of the density", "program": "our DFT code", "known_error": "In our tests on over 100 crystals, our DFT code's and VASP's mean charges of an element differed by 0.01 e in the median, and by about 0.3 e at most, in perchlorates, where our DFT code's match a calculation with all the electrons."}, "notes": ["A Bader charge is not an oxidation state: in a salt it's usually smaller, and in an alloy it also counts how the atoms share the space.", "Our own script averages the atoms' charges, and gives any maximum of the density on a bond between two like atoms of a non-metal or metalloid to those atoms.", "Electrons between the atoms, as in an electride, count as an atom's unless the density has a maximum there.", "The values leave out spin–orbit coupling."], "values": {"mean_charges_e": {"Y": 1.71, "Sb": -1.89, "Se": -1.62}, "mean_basin_volumes_Å3": {"Y": 16.4, "Sb": 39.6, "Se": 32.5}}, "structure": {"cell": {"a": 4.168, "b": 5.913, "c": 12.475}, "sites": [["Y", "2a", 0, 0, 0], ["Y", "4i", 0, 0, 0.3263], ["Sb", "2d", 0.5, 0, 0.5], ["Se", "4j", 0.5, 0, 0.165]], "relaxed_in": "r²SCAN+rVV10", "starting_structure": "a calculated one from the Alexandria database"}, "ground_state": {"method": "r²SCAN+rVV10", "program": "our DFT code", "energy_above_hull_meV_per_atom": 7, "magnetic_order": "none"}, "run_times": {"this_property": ["Our DFT code, r²SCAN+rVV10 single point with Bader charges (6 atoms, 560 k-points): 31 s on 4 vCPUs (AMD EPYC)."]}}